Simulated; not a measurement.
{"property": "adsorption energy", "adsorbate": "Si2H6", "adsorbate_name": "disilane", "adsorbate_formula": "H6Si2", "surface": "bare α-Al₂O₃(0001)", "series": ["Adsorption of Si2H6 on bare oxides, changing the oxide", "Adsorption of Si2H6 on α-Al₂O₃(0001), changing how the surface is ended"], "definition": "The energy of the slab with one adsorbate, less those of the relaxed clean slab and the free adsorbate, so that a negative one means binding. It has no zero-point, thermal or spin–orbit term.", "method": "Plane-wave PAW DFT, with a dipole correction and Gaussian smearing of 0.01 eV, extrapolated to none. r²SCAN+rVV10 relaxed the slabs at a cutoff of 570 eV with the Γ point. rev-vdW-DF2, RPBE-D3, HSE06-D3 and ωB97M-V are self-consistent single points on those structures, at 510 eV (570 for ωB97M-V). D3 is the dftd3 library's, with zero damping for RPBE and Becke–Johnson damping for HSE06. The free adsorbate is in a box, at Γ. The DFT code's cutoffs are the middle of a smooth edge, and its single points have its search for lower electronic states. The slab's runs have no spin, and that with the adsorbate was tested for a magnetic state.", "slab": "The slab was cut from the bulk crystal, with 4 Al–O₃–Al layers, of which the lowest is held. Its back is bare and relaxed. Its cell has 56 Al and 84 O, and one adsorbate on one side, which is 0.73 per nm².", "search": "The learned potential PET-MAD with D3 proposed poses from 80 starts and 48 further moves, and a second search proposed other sites for a product. DFT took a few steps in 11 trials, and went on to relax 4. The search was for the whole molecule, and didn't look for its reactions, whose products may lie much lower. Starts were put in contact, so a barrier may lie between the gas and a structure here.", "known_errors": "Against 25 measured energies of small molecules on bare MgO, TiO₂ and ZnO, r²SCAN+rVV10 passed our check. It missed them by 0.12 eV on average (20% of their mean), always binding too strongly, and changes between like cases by 0.08 eV (23%). The other methods' errors in the energies were 9% in rev-vdW-DF2, 17% in RPBE-D3, 24% in HSE06-D3 and 19% in ωB97M-V. None of those adsorbates had Si, so this case counts as unchecked. In 76 adsorptions of molecules on silicon and, less often, its oxide and nitride, mostly weak ones, the mean differences from our values corrected to CCSD(T) were 8% (0.05 eV) for r²SCAN+rVV10, 10% for rev-vdW-DF2, 12% for ωB97M-V, 15% for RPBE-D3 and 17% for HSE06-D3. In 70 random cases, two searches that were at least as thorough as this one differed by over 0.05 eV in five (by up to 1.2 eV, or about 50%), and in a sixth only one of them found a minimum with the molecule whole. So a lower structure is missed in a few per cent or more. In 25 cases, 1.3 to 2 times the area moved the energy by 0.02 eV on average (1%), and 0.19 at most. In 27 cases on nine crystalline faces, a slab half as thick again moved it by 0.01 eV on average (1%) and 0.08 at most, but on rutile TiO₂(110) the thickness moved it by up to 0.3 eV (12%).", "adsorption_energy_eV": {"r²SCAN+rVV10": -0.81, "rev-vdW-DF2": -0.72, "RPBE-D3": -0.73, "HSE06-D3": -0.98, "ωB97M-V": -0.81}, "agreement": "The 5 functionals agree on the sign. They span 0.26 eV, or 32% of r²SCAN+rVV10's value.", "lower_product_from_another_start": {"about": "So in r²SCAN+rVV10 the whole adsorbate is at best metastable. The barrier to this wasn't calculated and may be high, and other products may lie lower.", "binding": "It is split into H5Si2 (bonded to the surface's O) and H (bonded to the surface's Al). Within the adsorbate 1 Si–H bond opened.", "energy_from_the_same_zero_eV": {"r²SCAN+rVV10": -1.44, "rev-vdW-DF2": -1.31, "RPBE-D3": -1.25, "HSE06-D3": -1.59, "ωB97M-V": -1.39}}, "log10_of_the_desorption_rate_per_s": {"about": "Only an estimate, which takes the binding energy for the barrier. Its prefactor of 1e15 per second is assumed, and could be off by two or three powers of ten. Each 0.1 eV of error in the energy is about another, and r²SCAN+rVV10 mostly binds too strongly, so the true rate is probably higher, and may lie outside the range. A reaction may come first.", "150 °C": {"r²SCAN+rVV10": 5, "range_over_the_functionals": [3, 6]}, "300 °C": {"r²SCAN+rVV10": 8, "range_over_the_functionals": [6, 9]}}, "in_r²SCAN+rVV10": {"geometry": {"about": "A bond here is a distance within 0.4 Å of the sum of two covalent radii, or 0.3 Å with H, and a partial one within about 0.7 Å.", "binding": "Its H is near enough to the surface's Al for a long or partial bond.", "bonds_to_the_surface": {"adsorbate H (which had bonds to 1 Si) to surface Al (which had bonds to 3 O)": {"ang": [1.95], "bond_index_ICOBI": [0.15]}}, "height_of_its_lowest_Si_over_the_outermost_Al_and_O_ang": 2.89, "its_most_changed_bonds_free_and_adsorbed_ang": {"Si–H": [[1.485, 1.515], [1.485, 1.515], [1.485, 1.472], [1.485, 1.475]], "Si–Si": [[2.335, 2.345]]}, "largest_move_in_the_slab_but_for_H_ang": {"Al": 0.17}, "shortest_distance_to_its_periodic_images_ang": 8.59}, "parts_of_the_energy_eV": {"straining_the_slab": 0.13, "straining_the_adsorbate": 0.14, "joining_the_two_in_those_shapes": -1.08}, "rVV10's_term_within_the_whole_eV": -0.29, "bader_charges_e": {"warning": "Some basins in these runs were ill defined or lay off the nuclei, so these charges are less sure than usual.", "net_on_the_adsorbate's_atoms": -0.01, "at_its_closest_bonds_before_and_after": {"adsorbate H (which had bonds to 1 Si)": [-0.68, -0.75], "surface Al (which had bonds to 3 O)": [2.55, 2.55]}}, "dipole_of_the_free_adsorbate_debye": 0.0, "shift_of_the_vacuum_level_on_adsorption_eV": -0.45, "structure": {"about": "In Å, from the slab's nearest atom, with z along the outward normal.", "cell_ang": [[12.576, 0.0, 0.0], [-6.288, 10.891, 0.0], [0.0, 0.0, 28.0]], "adsorbate": ["Si -1.55 -0.37 2.69", "H -1.03 -0.44 4.08", "H -2.05 -1.70 2.27", "H -0.28 -0.02 1.93", "Si -3.05 1.43 2.63", "H -3.52 1.67 4.02", "H -4.35 1.15 1.92", "H -2.46 2.66 2.08"], "nearest_atoms_of_the_slab": ["Al 0.00 0.00 0.00", "Al -4.49 1.54 0.01", "O -2.19 3.59 -0.30", "O -2.91 0.97 -0.30", "O -1.29 -1.05 -0.33", "O -5.78 0.49 -0.31", "O -0.28 1.64 -0.31", "O 1.56 -0.59 -0.30", "O -4.76 3.19 -0.29", "O -3.86 -1.44 -0.29", "Al -3.59 -3.11 -0.23", "O -2.01 -3.70 -0.30", "Al -1.79 2.07 -1.18", "Al -0.89 4.67 -0.22", "Al -0.89 -2.59 -1.17", "O 0.62 -3.01 -0.29"]}}, "orbital_levels_from_the_vacuum_eV": {"about": "A thin slab's edges differ from a thick crystal's, and may be those of either face. An empty level within 1.2 eV of the vacuum is left out.", "r²SCAN+rVV10": {"clean_slab_over_the_whole_zone": {"highest_filled": -6.63, "lowest_empty": -1.29}, "free_adsorbate": {"highest_filled": -7.5}, "with_the_adsorbate_on_the_mesh": {"highest_filled": -6.2, "lowest_empty": -1.69, "shares_of_those_on_the_adsorbate": [0.0, 0.88]}}, "HSE06": {"clean_slab_over_the_whole_zone": {"highest_filled": -7.37}, "free_adsorbate": {"highest_filled": -8.0}, "with_the_adsorbate_on_the_mesh": {"highest_filled": -6.92, "lowest_empty": -1.43, "shares_of_those_on_the_adsorbate": [0.0, 0.88]}}}, "runs_below": "They are those on the slab with its adsorbate, and any that ran out of memory. The references' had like inputs, and are left out with their warnings. The first steps were stopped after six on purpose, which the DFT code can call a failure.", "run_times": ["search for poses with the learned potential PET-MAD-S 1.6.0 and D3 (148 atoms): 1,946 s on 16 vCPUs (AMD EPYC).", "r²SCAN+rVV10 first steps from several poses in the DFT code, 4 runs (148 atoms): 125 to 414 s each on 8 vCPUs (AMD EPYC, Intel Xeon).", "r²SCAN+rVV10 relaxation, 4 runs (148 atoms): 89 to 115 s each on 8 vCPUs (AMD EPYC).", "relaxations with a learned potential, and not DFT (148 atoms): 30 s on one shared H100.", "r²SCAN+rVV10 single point, 3 runs (148 atoms): 137 to 531 s each on 8 vCPUs (AMD EPYC, Intel Xeon).", "rev-vdW-DF2 and RPBE single points, 2 runs (148 atoms): 33 to 74 s each on 8 vCPUs (AMD EPYC, Intel Xeon).", "HSE06 single point, 2 runs (148 atoms): 12 to 15 s each on one H200.", "ωB97M-V single point, 2 runs (148 atoms): 16 s each on one H200."]}